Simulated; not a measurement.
{"formula": "SiC", "crystal": "3C-SiC", "space_group": "F-43m", "property": "how much a point defect lowers the lattice thermal conductivity", "of": {"defect": "a vacancy on C's site", "site": "4c (0.25, 0.25, 0.25)", "charge": 2, "unpaired_electrons": 0, "masses_amu": {"C": 12.0}, "1e20_per_cm3_as_percent_of_the_atoms": 0.1}, "series": ["Defects on C's site in 3C-SiC, at a charge of +2, as scatterers of heat", "A vacancy on C's site in 3C-SiC, at each charge, as a scatterer of heat", "A vacancy on C's site in different crystals, at a charge of +2, as a scatterer of heat"], "method": {"programs": "VASP 6.6.1 for the forces, phono3py 4.13 for three-phonon scattering and the Boltzmann equation, FourPhonon 1.3 for four-phonon scattering, and our own scripts for the sum over the three lowest branches, isotope scattering (by Tamura's formula), relaxations, force constants and T-matrix", "steps": ["The defect was relaxed in r²SCAN from only 3 starting structures, which ended within 0.01 eV of each other, and the lowest was kept, so a lower structure may have been missed. Its charge and spin were chosen to give a closed shell, and we haven't checked that this charge is the stable one at any Fermi level.", "It was relaxed in r²SCAN in supercells of 64 and 216 sites, and from r²SCAN's structure in HSE06 and in PBEsol in 64, each at that method's own lattice constants, in a uniform background charge. Since one k-point can distort a defect in the small supercell, r²SCAN relaxed it there with 4 symmetric ones, and the force that one alone then leaves was taken out of the other two methods' relaxations. Its distances and stretching constants are given for the large supercell in r²SCAN, and for the small one in the other two.", "In each of those, force constants were calculated for the first neighbours of the vacant site, and for any far-moved or spin-bearing atoms and their neighbours, by moves of ±0.02 Å, with symmetry used for equivalent atoms. In r²SCAN's small supercell that was done for the nearest 16 atoms, out to about the second neighbours, and every method takes the outer ones' part from there. HSE06 and PBEsol take the change from the small supercell to the large one from r²SCAN. Further out, to about 8 Å, the change in the force constants comes from the defect's strain and the pure crystal's third-order constants.", "Each phonon's rate of scattering is the T-matrix's, which holds to all orders for one defect in an endless crystal (after Mingo and others, 2010). It's averaged over the defect's orientations, multiplied by the concentration, and added to the phonon's other rates. A rate that is given for a frequency is a weighted mean over the phonons within about 12% of it, each scaled to it as the fourth power (or within about 20% and as the square, for the pure crystal's). So near a sharp resonance it can be far from the rate at that very frequency. Mass and bonds interfere, so their separate parts don't add up to the whole. A resonance here is a frequency at which one scattering channel's phase shift rises through an odd multiple of π/2, where that channel scatters as strongly as it can. It may be sharp or very broad, and is counted only if the shift goes on by at least 0.1π before it falls back. The shifts are found with the crystal's spectrum smoothed over about 0.2% of its highest frequency, so a resonance that needs a sharper feature of that spectrum, such as a flat band's edge, isn't counted. In 200 tests on coarser grids of frequencies and wavevectors, 96% gave the same result within 3%. In the others the lowest resonance moved by up to 60%, or was found on only one grid.", "The pure crystal was relaxed in each method, at 0 K and with no thermal expansion. HSE06's was relaxed in r²SCAN with the hybrid's change in the forces and stress added, as found in a supercell of 64 atoms.", "Its harmonic force constants come from moving each atom by ±0.02 Å, in r²SCAN in a supercell of 216 atoms. HSE06's and PBEsol's are those, plus the method's own difference from r²SCAN in 64 atoms. Each supercell has one k-point, away from Γ, and a cutoff of 420 eV. The dipoles' long-range part has VASP's Born charges in PBEsol, and the electronic permittivity in r²SCAN from our DFT code. It's multiplied by 1.02 in HSE06 and 0.92 in PBEsol, as fitted to their distant force constants.", "Its third- and fourth-order constants were fitted to the forces in small, randomly shaken supercells, in r²SCAN and in PBEsol. HSE06 has no fit of its own. It takes r²SCAN's, with the third order multiplied by 1.02, the ratio of the two methods' cubic forces in one shaken supercell.", "The conductivity is the lattice's alone, with three-phonon, four-phonon and natural isotope scattering, and is a mean over directions unless one is named. Relaxation times were summed over a mesh of 29,791 wavevectors, except in the three lowest branches, which our own script summed over 6,000 distinct ones that crowd towards Γ. There the three- and four-phonon rates are interpolated, with the three-phonon ones near Γ calculated on meshes two and four times as fine. For longer waves than were calculated, both are taken to fall as the square of the frequency. What the full solution of the Boltzmann equation adds to the relaxation times' result was taken from a mesh of 9,261 wavevectors, and the tunnelling between branches was added."], "known_error": "This method missed our pass mark against measurements at 300 K. For 11 impurities that give few free carriers, r²SCAN's added thermal resistivity is typically off by a factor of 1.6, either way, where the mark was 1.5. The worst three are off by 2.5 to 3, and the conductivity itself typically by 22%. Of 21 pairs of their samples that differ clearly, 15 are in the right order. A twelfth impurity gave no result. It's much worse for dopants that give free carriers. For five in Si, 3C-SiC and GaN, the measured added resistivity is typically four times r²SCAN's, and can be far more, probably because the carriers' own scattering is left out. So these values aren't those of a crystal with that many free carriers. The change in the force constants is cut off beyond the nearest atoms, in every method alike. Against r²SCAN's own forces for a frozen sound wave, on ten dopants, that put the bonds' part of the scattering off by about 10% in the middle of the acoustic band, and by a typical factor of 1.5 (2.7 at worst) at the lowest frequencies tested, either way. Against published calculations of 12 defects, r²SCAN's added resistivity is within 40% for nine. For three shallow dopants it's about two to four times smaller than theirs, which we haven't explained."}, "results": {"r²SCAN": {"mean_conductivity_at_300_K_without_free_carriers_W_per_m_K": {"pure": 477, "1e17 per cm³": 475, "1e18 per cm³": 462, "1e19 per cm³": 379, "1e20 per cm³": 207, "1e21 per cm³": 77.4}, "defects_per_cm3_that_lower_it_by": {"a tenth": 3.7e+18, "half": 6.6e+19}, "with_1e20_defects_per_cm3": {"fall_at_300_K_percent": 57, "added_thermal_resistivity_at_300_K_m_K_per_kW": 2.7, "other_conductivities_W_per_m_K": {"at 200 K": {"pure": 921, "with_defects": 309}, "at 400 K": {"pure": 317, "with_defects": 161}, "at 600 K": {"pure": 190, "with_defects": 114}, "with boundaries that limit free paths to 20 nm, at 300 K": {"pure": 37.9, "with_defects": 29.0}, "with boundaries that limit free paths to 100 nm, at 300 K": {"pure": 115, "with_defects": 60.3}, "with boundaries that limit free paths to 1000 nm, at 300 K": {"pure": 282, "with_defects": 103}}, "below_which_half_of_the_heat_is_carried_by_relaxation_times_at_300_K": {"frequency_THz": {"pure": 5.7}, "free_path_nm": {"pure": 470}}, "mean_scattering_rates_of_phonons_at_300_K_per_ns": {"2 THz": {"by_the_defects": 0.33, "in_the_pure_crystal": 1.9}, "3 THz": {"by_the_defects": 2.2, "in_the_pure_crystal": 9.2}, "4 THz": {"by_the_defects": 11, "in_the_pure_crystal": 8.1}, "6 THz": {"by_the_defects": 330, "in_the_pure_crystal": 25}, "8 THz": {"by_the_defects": 120, "in_the_pure_crystal": 28}, "12 THz": {"by_the_defects": 95, "in_the_pure_crystal": 100}}}, "lowest_resonance": {"frequency_THz": 5.9}, "the_neighbours_of_the_empty_site": [{"to": "4 Si", "distance_Å": 2.01}], "C's_neighbours_in_the_pure_crystal": [{"to": "4 Si", "distance_Å": 1.89, "stretching_constant_eV_per_Å2": 10.0}]}, "HSE06": {"mean_conductivity_at_300_K_without_free_carriers_W_per_m_K": {"pure": 517, "1e17 per cm³": 515, "1e18 per cm³": 497, "1e19 per cm³": 399, "1e20 per cm³": 212, "1e21 per cm³": 76.8}, "defects_per_cm3_that_lower_it_by": {"a tenth": 3e+18, "half": 5.6e+19}, "with_1e20_defects_per_cm3": {"fall_at_300_K_percent": 59, "added_thermal_resistivity_at_300_K_m_K_per_kW": 2.8, "other_conductivities_W_per_m_K": {"at 200 K": {"pure": 986, "with_defects": 310}, "at 400 K": {"pure": 344, "with_defects": 166}, "at 600 K": {"pure": 207, "with_defects": 119}, "with boundaries that limit free paths to 20 nm, at 300 K": {"pure": 39.1, "with_defects": 30.0}, "with boundaries that limit free paths to 100 nm, at 300 K": {"pure": 121, "with_defects": 62.9}, "with boundaries that limit free paths to 1000 nm, at 300 K": {"pure": 305, "with_defects": 106}}, "below_which_half_of_the_heat_is_carried_by_relaxation_times_at_300_K": {"frequency_THz": {"pure": 5.8}, "free_path_nm": {"pure": 510}}, "mean_scattering_rates_of_phonons_at_300_K_per_ns": {"2 THz": {"by_the_defects": 0.36, "in_the_pure_crystal": 1.9}, "3 THz": {"by_the_defects": 2.4, "in_the_pure_crystal": 8.5}, "4 THz": {"by_the_defects": 14, "in_the_pure_crystal": 7.4}, "6 THz": {"by_the_defects": 320, "in_the_pure_crystal": 22}, "8 THz": {"by_the_defects": 110, "in_the_pure_crystal": 28}, "12 THz": {"by_the_defects": 96, "in_the_pure_crystal": 91}}}, "lowest_resonance": {"frequency_THz": 5.7}, "the_neighbours_of_the_empty_site": [{"to": "4 Si", "distance_Å": 2.0}], "C's_neighbours_in_the_pure_crystal": [{"to": "4 Si", "distance_Å": 1.88, "stretching_constant_eV_per_Å2": 10.5}]}, "PBEsol": {"mean_conductivity_at_300_K_without_free_carriers_W_per_m_K": {"pure": 463, "1e17 per cm³": 461, "1e18 per cm³": 445, "1e19 per cm³": 360, "1e20 per cm³": 192, "1e21 per cm³": 70.7}, "defects_per_cm3_that_lower_it_by": {"a tenth": 3.2e+18, "half": 5.8e+19}, "with_1e20_defects_per_cm3": {"fall_at_300_K_percent": 59, "added_thermal_resistivity_at_300_K_m_K_per_kW": 3.1, "other_conductivities_W_per_m_K": {"at 200 K": {"pure": 892, "with_defects": 286}, "at 400 K": {"pure": 306, "with_defects": 148}, "at 600 K": {"pure": 182, "with_defects": 106}, "with boundaries that limit free paths to 20 nm, at 300 K": {"pure": 37.5, "with_defects": 28.6}, "with boundaries that limit free paths to 100 nm, at 300 K": {"pure": 113, "with_defects": 59.2}, "with boundaries that limit free paths to 1000 nm, at 300 K": {"pure": 279, "with_defects": 99.7}}, "below_which_half_of_the_heat_is_carried_by_relaxation_times_at_300_K": {"frequency_THz": {"pure": 5.5}, "free_path_nm": {"pure": 510}}, "mean_scattering_rates_of_phonons_at_300_K_per_ns": {"2 THz": {"by_the_defects": 0.4, "in_the_pure_crystal": 2.6}, "3 THz": {"by_the_defects": 2.7, "in_the_pure_crystal": 8.7}, "4 THz": {"by_the_defects": 16, "in_the_pure_crystal": 7.2}, "6 THz": {"by_the_defects": 270, "in_the_pure_crystal": 25}, "8 THz": {"by_the_defects": 120, "in_the_pure_crystal": 32}, "12 THz": {"by_the_defects": 98, "in_the_pure_crystal": 100}}}, "lowest_resonance": {"frequency_THz": 5.6}, "the_neighbours_of_the_empty_site": [{"to": "4 Si", "distance_Å": 2.0}], "C's_neighbours_in_the_pure_crystal": [{"to": "4 Si", "distance_Å": 1.89, "stretching_constant_eV_per_Å2": 10.1}]}}, "agreement": "At 300 K, 1e20 of these defects per cm³ lower the mean conductivity by 57% in r²SCAN, 59% in HSE06 and 59% in PBEsol. So the methods agree closely on the added resistivity, whose largest value is 1.12 times the smallest. The lowest resonance is at 5.9 THz in r²SCAN, 5.7 THz in HSE06 and 5.6 THz in PBEsol.", "structure": {"host": {"cell_in_Å": {"r²SCAN": {"a": 4.354}, "HSE06": {"a": 4.344}, "PBEsol": {"a": 4.358}}, "sites_in_r²SCAN": [["Si", "4a", 0.0, 0.0, 0.0], ["C", "4c", 0.25, 0.25, 0.25]], "starting_structure": "a measured one from the Crystallography Open Database"}, "nearby_atoms_in_r²SCAN_in_Å_from_the_empty_site_with_x_along_a_and_y_in_the_plane_of_a_and_b": [["Si", -1.16, -1.16, -1.16], ["Si", 1.16, -1.16, 1.16], ["Si", -1.16, 1.16, 1.16], ["Si", 1.16, 1.16, -1.16], ["C", 2.17, 2.17, 0.01], ["C", -2.17, -2.17, 0.01], ["C", -2.17, 0.01, -2.17], ["C", -0.01, 2.17, -2.17], ["C", 2.17, 0.01, 2.17], ["C", -0.01, -2.17, 2.17], ["C", 2.17, -2.17, -0.01], ["C", 0.01, -2.17, -2.17], ["C", 2.17, -0.01, -2.17], ["C", -2.17, 2.17, -0.01], ["C", -2.17, -0.01, 2.17], ["C", 0.01, 2.17, 2.17]]}, "notes": {"on all the methods": ["These values are for this defect alone, spread at random, with no clusters or precipitates. The higher concentrations may be far more than the crystal can dissolve.", "A charged defect comes with free carriers or with other defects that balance its charge, and their own scattering is left out, as is any heat that carriers conduct. For a shallow dopant, the free carriers can scatter more than the dopant does.", "The charge's pull on the ions is included only within the supercell. In 16 tests in r²SCAN, carrying it on to 11 Å by Coulomb's law typically raised the added resistivity by about 10% (from −4 to +21%), so it's probably a little low here, unless other charges screen that pull. The rates at the lowest frequencies typically rose by half, and at most nearly threefold, while some others fell. In 56 more tests it moved the lowest resonance by over 10% in about a tenth, and at most by a factor of two.", "Spin–orbit coupling is left out.", "In r²SCAN, the added resistivity at 1e20 per cm³ changes by 5.2% without the finest mesh of wavevectors, by relaxation times, and by 1.3% if the second neighbours' own force constants come from the strain alone.", "In the small supercell, one k-point leaves a force of up to 0.16 eV/Å in r²SCAN on the structure that was relaxed with several. So the defect feels its periodic images strongly there, and the other methods' differences from r²SCAN are less sure.", "The pure crystal's own force constants and scattering rates were calculated once beforehand, in 93 core-hours, which the runs below leave out.", "VASP prints its BRMIX warning once in a charged cell's first, rough run, since that starts from neutral atoms' density. That one is harmless."]}, "run_times": ["r²SCAN relaxation in VASP, 4 runs (63 to 215 atoms): 168 to 526 s each on 32 vCPUs (AMD EPYC, Intel Xeon).", "r²SCAN relaxation in VASP (63 atoms): 46 s on 16 vCPUs (AMD EPYC).", "r²SCAN force constants in VASP (63 atoms): 339 s on 16 vCPUs (AMD EPYC).", "the change in the force constants, and the supercell's stability, 4 runs: 1 to 2 s each on 4 vCPUs (AMD EPYC).", "r²SCAN force constants in VASP (215 atoms): 1,019 s on 32 vCPUs (AMD EPYC).", "the T-matrix, and the Boltzmann equation in phono3py, 3 runs: 348 to 523 s each on 16 vCPUs (AMD EPYC).", "the scattering's phase shifts, for any resonances, 3 runs: 64 to 96 s each on 16 vCPUs (AMD EPYC, Intel Xeon).", "HSE06 relaxation in VASP (63 atoms): 180 s on 16 vCPUs (AMD EPYC).", "HSE06 force constants in VASP (63 atoms): 386 s on 16 vCPUs (AMD EPYC).", "PBEsol relaxation in VASP (63 atoms): 64 s on 16 vCPUs (AMD EPYC).", "PBEsol force constants in VASP (63 atoms): 71 s on 16 vCPUs (Intel Xeon)."]}